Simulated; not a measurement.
{"formula": "BaRuO4Br", "space_group": "C2/m", "property": "magnetic ground state among collinear orders", "method": {"name": "r²SCAN", "program": "dft", "known_error": "On insulators without a U in our tests, it told rightly whether a magnet has a net moment or is an antiferromagnet in 124 of 135, missed measured ordered moments by 0.4 μB on average, and gave an order to 9 of 22 that really have none. Its competing phases and elements may have used any of our builds. Put on one zero, their energies agreed within 0.13 meV per atom in nine of ten, but about one magnetic run in fifty ended in another state."}, "notes": ["The moments are spins alone, and a site's is that within a sphere whose radius is about 0.4 of its atom's shortest bond. That holds only a third to three quarters of a 4d or 5d ion's spin.", "A label such as O1 counts that element's sites, in the structure's order."], "caution": "Some of these results are doubtful; see the notes after them.", "values": {"magnetic_order": "antiferromagnetic", "kind_of_order_is_decided_in_this_method": true, "net_moment_μB_per_formula_unit": 0.0, "site_moments_μB": {"Ru": [0.37, -0.37], "O1": [0.06, -0.06], "O2": [0.05, -0.05], "O3": [0.12, -0.12]}, "list_of_orders": [{"order": "the ground state's order (spins opposed in all of the Ru–Ru pairs at 4.33 Å, all at 5.02 Å and none at 5.75 Å)", "energy_meV_per_magnetic_atom": -1.6}, {"order": "spins opposed in all of the Ru–Ru pairs at 4.33 Å, all at 5.02 Å and half at 5.75 Å", "energy_meV_per_magnetic_atom": -1.4}, {"order": "spins opposed in none of the Ru–Ru pairs at 4.33 Å, all at 5.02 Å and all at 5.75 Å", "energy_meV_per_magnetic_atom": -1.3}, {"order": "spins opposed in all of the Ru–Ru pairs at 4.33 Å, all at 5.02 Å and all at 5.75 Å", "energy_meV_per_magnetic_atom": -1.2}, {"order": "parallel spins", "energy_meV_per_magnetic_atom": 0}]}, "structure": {"cell": {"a": 11.235, "b": 8.019, "c": 7.469, "beta": 100.97}, "sites": [["Ba", "4i", 0.2202, 0, 0.1407], ["Ru", "4i", 0.373, 0, 0.7427], ["Br", "4i", 0.0419, 0, 0.7549], ["O", "4i", 0.2966, 0, 0.5221], ["O", "4i", 0.4725, 0, 0.2253], ["O", "8j", 0.1717, 0.3303, 0.1398]], "relaxed_in": "r²SCAN", "starting_structure": "a calculated one from the Alexandria database"}, "ground_state": {"method": "r²SCAN", "program": "dft", "energy_above_hull_meV_per_atom": 95}, "notes_on_the_results": {"notes": ["By their coarse meshes of k-points, the list's energies can be several meV off.", "Spins are opposed in all of the Ru–Ru pairs at 4.33 Å and in all at 5.02 Å. The spins form alternating (011) layers, 2.7 Å apart.", "This is the lowest state found from 13 collinear starts. The list's distances and energies, per Ru, are from rougher runs with fewer k-points, on the structure relaxed from parallel spins. With the full k-points, and relaxed only where that promised a gain, this state lies 1.6 meV per Ru below parallel spins. Relaxing this order promised next to no gain, so its structure is the one to which the parallel start relaxed. The list leaves out further states, from −0.9 up.", "Without a U, the gap in r²SCAN of a compound with moments on an open d shell can be several times too narrow.", "The ground state leaves out spin–orbit coupling, which is strong on Ru, and can change or remove the moments, and with them the order and any gap."]}}